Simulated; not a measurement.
{"step": "CC(O)CCO* → CC(C)O* + CO*", "face": "Ir(100)", "about": "Part of a network of reactions for the thermal atomic layer deposition of Ir on itself. The slab was cut from the crystal at rev-vdW-DF2's lattice (a = 3.859 Å), and is 7.7 Å thick, with its lowest 60% of atoms held. In rev-vdW-DF2 its surface energy is 22% above that of the lowest face that was tried, (111). In rev-vdW-DF2's tests of this slab with Cl, CO and an adatom, a finer k-mesh than the energies' moved an energy of adsorption by up to 0.009 eV (0.5%), a wider cell (where the site was the same) by 0.02 eV (0.9%), and more held layers by 0.06 eV (3.3%), where the percentages are of those energies' mean size. This face is as it was cut. A real clean Ir(100) takes on a denser, nearly hexagonal top layer, which many adsorbates undo, and which wasn't calculated.", "method": "Plane-wave PAW DFT in our DFT code. rev-vdW-DF2 made the structures and vibrations, from starts that learned potentials proposed, and r²SCAN+rVV10, optB88-vdW and RPBE are single points on those structures. optB88-vdW is close kin to rev-vdW-DF2, so their agreement shows little, and RPBE has no dispersion, so it binds large fragments too weakly. A star marks what is adsorbed. Each fragment is alone in its cell on a clean face, where a film that grows is crowded and rough. Energies are electronic, with no zero-point energy unless they say so. The slab is Ir80, with its lowest 48 atoms held, in a cell of 1.19 nm² by 25 Å, with a dipole correction. Its k-mesh is 2×2 shifted for structures and 3×3 shifted for energies, which are extrapolated from a Gaussian smearing of 0.2 eV. Each energy had a search for lower electronic states. rev-vdW-DF2's also tested for a magnet, and the other methods have spin only where it found one. Wavenumbers are with the slab held still, so by the reduced mass the stretch of a bond to one of its atoms is too low, by up to about half where that atom is much the lighter. Reactants and products are each at their lowest found, and apart, from runs that aren't among those timed here. Atoms count as bonded within 1.22 times the sum of their covalent radii plus 0.1 Å, and hollows of different stacking aren't told apart.", "search": "The learned potential PET-MAD began 18 scans and 40 guesses with the bonds half made, and refined the lowest, which it also tried at 24 other places. Another learned potential climbed from 32 copies of the lowest tops. DFT tried 3 of the lowest paths, and a lower one may exist. Moves between sites and conformers are taken to be faster than the step. One calculator jumped between all these structures, which is the likely cause of any warning on its trajectory's energy.", "known_errors": ["Against 15 barriers of small molecules on Ru, Rh, Ir and NiAl, derived from measurements (three are those of functionals that match molecular beams, one of them RPBE), the mean absolute error was 0.41 eV (46% of the mean size) in rev-vdW-DF2, 0.50 (55%) in r²SCAN+rVV10, 0.35 (39%) in optB88-vdW and 0.16 (18%) in RPBE. On average rev-vdW-DF2 put the 7 from the gas 0.56 eV (77%) too low, the 5 splittings on the surface 0.29 eV (31%) too low and the 3 recombinations 0.28 eV (22%) too high. In rev-vdW-DF2, 29 differences between them of over 0.2 eV (0.87 on average) were 58% off, and 86% had the right sign. So rev-vdW-DF2 missed our pass mark (0.2 eV and 25%, with differences under 50% off and 85% right in sign). RPBE met it. Trends between faces are barely tested. No measured case had a halogen, a precursor or a large ligand, or was on Mo or a silicide.", "No measured case had B, Si, P, a bare cluster or a C–C scission, and the error in an energy of formation grows with each atom.", "A random 162 steps were searched again on PET-MAD alone, about three times as hard and from another seed. In rev-vdW-DF2 its top was over 0.1 eV lower (about 14% of a typical barrier) in 24, and that much higher in 11. Only 10 of the lower ones were converged saddles that lead to the products, and those were at most 0.5 eV lower.", "As a test of the program alone, VASP made r²SCAN+rVV10 single points on the same structures for 1099 steps of smaller fragments without spin. Its barriers differed from our DFT code's by a mean 0.004 eV (0.6% of their mean size), and by at most 0.03."], "outcome": "The top is a saddle that was converged on DFT's forces, with a negative curvature along its mode. DFT relaxations from its two sides gave the structures before and after it. Those could stop at 0.05 eV/Å, so either may be a shelf and no true minimum.", "top_above_the_reactants_eV": {"rev-vdW-DF2": 0.42, "r²SCAN+rVV10": 0.39, "optB88-vdW": 0.4, "RPBE": 0.42, "range": "0.03 eV, 7% of their mean size (0.03 eV without RPBE)"}, "reaction_energy_eV": {"rev-vdW-DF2": -0.7, "r²SCAN+rVV10": -0.84, "optB88-vdW": -0.77, "RPBE": -0.86, "range": "0.16 eV, 20% of their mean size (0.14 eV without RPBE)", "signs": "agree"}, "rates": {"about": "By transition-state theory, at kT/h over the highest in free energy of the top and the two sides, with no tunnelling, diffusion or count of equivalent paths. Where two fragments meet, a constant is per site, and is to be multiplied by both coverages. The adsorbate's atoms vibrate harmonically on a rigid slab, with imaginary modes and those under 50 cm⁻¹ raised to that, which understates the entropy of what is loosely bound.", "°C": [200, 300, 400], "forward": {"rev-vdW-DF2_zero_point_change_to_the_top_eV": -0.05, "rev-vdW-DF2_prefactor_over_the_top_at_300_°C_per_s": "1.0e+13", "log10_rate_constant_per_s": {"rev-vdW-DF2": [9.0, 9.8, 10.3], "r²SCAN+rVV10": [9.4, 10.1, 10.5], "optB88-vdW": [9.2, 9.9, 10.4], "RPBE": [9.1, 9.8, 10.3], "range": [0.4, 0.3, 0.2], "range_without_RPBE": [0.4, 0.3, 0.2]}}, "backward": {"rev-vdW-DF2_zero_point_change_to_the_top_eV": -0.04, "rev-vdW-DF2_prefactor_over_the_top_at_300_°C_per_s": "2.9e+12", "log10_rate_constant_per_s": {"rev-vdW-DF2": [0.9, 3.0, 4.4], "r²SCAN+rVV10": [-0.2, 2.0, 3.6], "optB88-vdW": [0.3, 2.5, 4.0], "RPBE": [-0.8, 1.6, 3.2], "range": [1.7, 1.4, 1.2], "range_without_RPBE": [1.1, 1.0, 0.8]}}}, "in_rev-vdW-DF2": {"apart": {"CC(O)CCO*": "C to 2 Ir (×2); C to 1 Ir", "CC(C)O*": "C to 2 Ir (×2)", "CO*": "C to 1 Ir"}, "along_the_path": {"before": {"eV_against_the_top_on_the_structures_mesh": -0.41, "parting_C4–C5_Å": 1.49, "bonded": "C to 2 Ir (×2); C to 1 Ir"}, "top": {"eV_against_the_top_on_the_structures_mesh": 0.0, "parting_C4–C5_Å": 1.9, "bonded": "C to 2 Ir (×2); C to 1 Ir"}, "after": {"eV_against_the_top_on_the_structures_mesh": -1.1, "parting_C4–C5_Å": 3.43, "bonded": "C to 2 Ir (×2); C to 1 Ir"}}, "at_the_top": {"bonds_to_the_slab_Å": {"C1–Ir(s)": [1.93, 1.94], "C4–Ir(s)": [1.98, 2.01], "C5–Ir(s)": [2.03]}, "own_bonds_Å": {"C1–C2": 1.53, "C2–O3": 1.2, "C2–C4": 1.51, "C4–C5": 1.9, "C5–O6": 1.18}, "bader_charge_e": -0.77, "bader_charges_e": {"C1": -0.32, "C2": 1.06, "O3": -1.03, "C4": -0.34, "C5": 0.89, "O6": -1.03}, "work_function_eV": {"clean": 5.81, "with_it": 6.39}, "d_band_centre_of_the_bonded_atoms_when_clean_eV": -2.02, "largest_move_of_a_slab_atom_Å": 0.14, "wavenumbers_cm-1": "521i 49 73 151 196 284 332 361 400 447 498 578 696 739 863 906 1702 1785", "structure_Å": "C1 0.00 0.00 1.39; C2 -0.04 1.16 2.38; O3 -0.10 1.12 3.58; C4 -0.01 2.33 1.43; C5 -0.74 4.04 1.81; O6 -0.82 4.25 2.97; Ir(s) -1.38 -0.50 0.12; Ir(s) 1.39 -0.48 0.14; Ir(s) -1.48 2.23 0.05; Ir(s) 1.44 2.30 0.08; Ir(s) -1.33 4.94 0.09"}}, "run_times": ["a search for a fragment's poses with the learned potential PET-MAD (86 atoms): 860 s on 16 vCPUs (AMD EPYC).", "a search for a step's saddles with the learned potential PET-MAD (86 atoms): 656 s on 16 vCPUs (AMD EPYC).", "rev-vdW-DF2 search for a saddle and its ends in our DFT code, with the learned potential PET-MAD choosing the steps (86 atoms): 1,049 s on 16 vCPUs (AMD EPYC).", "rev-vdW-DF2 relaxation of a slab in our DFT code (80 atoms): 58 s on 16 vCPUs (Intel Xeon).", "rev-vdW-DF2 single point on a slab in our DFT code, with a search for lower electronic states, 3 runs (80 to 86 atoms): 29 to 641 s each on 16 vCPUs (AMD EPYC, Intel Xeon).", "r²SCAN+rVV10 single point on a slab in our DFT code, with a search for lower electronic states, 2 runs (80 to 86 atoms): 193 to 236 s each on 16 vCPUs (AMD EPYC).", "optB88-vdW single point on a slab in our DFT code, with a search for lower electronic states, 2 runs (80 to 86 atoms): 49 to 75 s each on 16 vCPUs (AMD EPYC).", "RPBE single point on a slab in our DFT code, with a search for lower electronic states, 2 runs (80 to 86 atoms): 53 to 56 s each on 16 vCPUs (AMD EPYC).", "searches for saddles and their ends with a learned potential, and not DFT (86 atoms): 14 s on one shared H100.", "rev-vdW-DF2 force constants of an adsorbate by finite differences in our DFT code (86 atoms): 955 s on 16 vCPUs (Intel Xeon)."]}